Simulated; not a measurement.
{"formula": "LaAuSb2", "space_group": "P4/nmm", "property": "relaxed structure and ground state", "method": {"name": "r²SCAN", "program": "VASP 6.6.1", "in_general": "The crystal is relaxed with density functional theory in VASP, a plane-wave PAW code, using r²SCAN, a meta-GGA functional, with spin. DFT starts from a learned potential's guess (PET-MAD or PET-OMat) where that lies near the starting structure, and from the starting structure too where the guess goes far. A few collinear magnetic orders are tried wherever a moment survives, and the relaxation keeps the starting symmetry unless such an order lowers it. All this is at 0 K, for perfectly ordered crystals, without zero-point energy, spin–orbit coupling, a Hubbard U or long-range dispersion forces. VASP gives the energies, forces and stresses, and our own optimiser moves the atoms and the cell, with the stress corrected for the finite cutoff."}, "structure": {"origin_choice": 2, "cell": {"a": 4.451, "c": 10.702}, "sites": [["La", "2c", 0.25, 0.25, 0.2546], ["Au", "2a", 0.75, 0.25, 0], ["Sb", "2b", 0.75, 0.25, 0.5], ["Sb", "2c", 0.25, 0.25, 0.8328]], "relaxed_in": "r²SCAN", "starting_structure": "a measured one from the Crystallography Open Database", "before_relaxation": {"space_group": "P4/nmm", "origin_choice": 2, "cell": {"a": 4.436, "c": 10.432}, "sites": [["La", "2c", 0.25, 0.25, 0.2468], ["Au", "2a", 0.75, 0.25, 0], ["Sb", "2b", 0.75, 0.25, 0.5], ["Sb", "2c", 0.25, 0.25, 0.8306]]}}, "values": {"volume_Å3_per_atom": 26.51, "density_g_per_cm3": 9.07, "formation_energy_eV_per_atom": -0.865, "cohesive_energy_eV_per_atom": 3.96, "band_gap_eV": 0.0, "magnetic_order": "none"}, "measured": ["Measured at an unlisted temperature: a = 4.436 Å and c = 10.432 Å (Journal of Alloys and Compounds 245, 5, 1996; COD 1510213). The relaxed volume is 3.3% larger. In the measured cell, the relaxed fractional coordinates put every atom within 0.09 Å of its measured place."], "notes_on_the_results": {"notes": ["Relaxed LaAuSb₂: space group P4/nmm, 8 atoms in the primitive cell, 26.51 Å³ per atom, 9.07 g/cm³", "Neighbours: La has 8 Sb (4 at 3.28 and 4 at 3.44 Å) and 4 Au at 3.52 Å [distorted cuboctahedron]. Au has 4 Sb at 2.86 Å, 4 Au at 3.15 Å and 4 La at 3.52 Å. Sb1 has 4 Sb at 3.15 Å and 4 La at 3.44 Å. Sb2 has 4 Au at 2.86 Å and 4 La at 3.28 Å.", "Formation energy: −0.865 eV per atom, from double hcp La (space group P6_3/mmc), fcc Au (space group Fm-3m) and rhombohedral Sb (space group R-3m).", "Magnetism: no moments. No lower state came from starting with parallel spins.", "Band gap (r²SCAN): none, so it is a metal. Its electrons could fill whole bands, but these overlap the next by at least 0.89 eV. The density of states at the Fermi level, averaged over about 0.1 eV, is 0.21 per eV per atom."]}, "run_times": {"this_calculation": ["VASP, r²SCAN single point, 4 runs (8 atoms): from 5.1 min (100 k-points, light settings) to 13 min (256 k-points) on 4 vCPUs (AMD EPYC), summing to 38 min.", "The learned potential PET-OMat, finite-difference Hessian to precondition DFT's relaxation, 2 runs (8 atoms): 9 to 11 s each on 4 vCPUs.", "VASP, r²SCAN relaxation, 2 runs (8 atoms): 14 min (100 k-points, 6 steps) and 15 min (256 k-points, 4 steps) on 16 vCPUs (AMD EPYC).", "VASP, r²SCAN single point with band energies (8 atoms, 200 k-points, bands at 78 k-points): 8.4 min on 16 vCPUs (Intel Xeon).", "Together these used 13 vCPU-hours."]}}